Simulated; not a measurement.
{"formula": "C8H16N2O6Zn", "space_group": "P2_1/c", "property": "band gap under pressure", "method": {"name": "r²SCAN+rVV10, from cells of slightly less and more volume with the shape and atoms relaxed, at 0 K", "program": "dft", "known_error": "In our tests of r²SCAN on nine mostly stiff crystals without moments, the gap's dE/d ln V was on average 1.0 eV from the measured one and its dE/dP 7 meV per GPa, though a soft crystal's error per GPa can be many times that."}, "notes": ["Its molecules, chains or layers are only weakly bound to one another, so the modulus, and any slope per GPa, is rough.", "The remaining notes are on the crystal's structure and ground state.", "The gap in r²SCAN+rVV10 is typically 20 to 30% too narrow, by our tests."], "values": {"gap_slope_with_pressure_meV_per_GPa": -120, "gap_slope_with_log_volume_eV": 2.27, "least_direct_gap_slope_with_log_volume_eV": 1.58, "hydrostatic_bulk_modulus_GPa": 18.9}, "structure": {"cell": {"a": 6.279, "b": 7.212, "c": 11.704, "beta": 102.9}, "sites": [["N", "4e", 0.3386, 0.1384, 0.0161], ["H", "4e", 0.0404, 0.5838, 0.7281], ["H", "4e", 0.1119, 0.7333, 0.1707], ["H", "4e", 0.2422, 0.0914, 0.4614], ["H", "4e", 0.32, 0.1926, 0.8383], ["H", "4e", 0.355, 0.6453, 0.3637], ["H", "4e", 0.4407, 0.1006, 0.5949], ["H", "4e", 0.4263, 0.0519, 0.192], ["H", "4e", 0.4164, 0.7264, 0.57], ["Zn", "2a", 0, 0, 0], ["C", "4e", 0.1083, 0.1484, 0.6066], ["C", "4e", 0.2941, 0.1688, 0.5435], ["C", "4e", 0.4386, 0.1367, 0.9129], ["C", "4e", 0.4993, 0.0574, 0.1159], ["O", "4e", 0.0376, 0.7279, 0.4077], ["O", "4e", 0.1044, 0.6314, 0.6645], ["O", "4e", 0.1037, 0.0067, 0.6681]], "relaxed_in": "r²SCAN+rVV10", "starting_structure": "a measured one from the Crystallography Open Database"}, "ground_state": {"method": "r²SCAN+rVV10", "program": "dft", "energy_above_hull_meV_per_atom": 118, "band_gap_eV": 4.67, "magnetic_order": "none"}, "notes_on_the_results": {"notes": ["With 2% less and more volume (steps of 0.02 in ln V), and the shape and atoms relaxed, the pressure changes by +0.41 and −0.35 GPa, which is a bulk modulus of 18.9 GPa. Each 1% of volume changes a by 0.22%, b by 0.26% and c by 0.37%, and the angles too.", "The r²SCAN+rVV10 gap changes by −44 meV when squeezed and by +47 meV when stretched, so dE/d ln V is 2.27 eV and dE/dP is −120.1 meV per GPa.", "The least direct gap changes by −31 meV when squeezed and by +33 meV when stretched, so its dE/d ln V is 1.58 eV and its dE/dP is −83.5 meV per GPa.", "The remaining notes are on the crystal's structure and ground state.", "Its volume ends 6% smaller than in the measured structure from which it began. The calculation leaves out thermal and zero-point expansion."]}, "run_times": {"this_property": ["r²SCAN+rVV10 relaxation in a fixed cell, 9 runs (66 atoms, 72 k-points): from 23 s (1 step) to 62 s (8 steps) on 16 vCPUs (AMD EPYC), summing to 6.5 min.", "r²SCAN+rVV10 single point with band energies, 3 runs (66 atoms, 24 k-points, bands at 36 k-points): 18 to 20 s each on 16 vCPUs (AMD EPYC), summing to 57 s.", "Together these used 2.0 vCPU-hours."]}}